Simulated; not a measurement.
{"formula": "Ag8SiTe6", "space_group": "Pmn2_1", "property": "relaxed structure and formation energy", "method": {"name": "r²SCAN+rVV10", "program": "dft"}, "notes": ["A learned potential took the relaxation's first steps, and DFT finished it. No distortion of lower symmetry was looked for, except any that an order of spins or orbitals brings, so the crystal may be unstable against one.", "The values with spin–orbit coupling rest on a further run, with no atom moved. All the others leave it out.", "The hull is built from a list of measured and predicted phases of these elements, in the same method. Most of those were relaxed by a learned potential and then loosely by DFT, which in a few left the potential's cell as it was.", "In our tests the cohesive energies of 22 transition metals missed by 0.4 eV per atom on average, and a compound carries its elements' errors in proportion.", "A label such as Ag1 counts that element's sites, in the structure's order.", "The formation energy is relative to fcc Ag, diamond Si and trigonal Te.", "r²SCAN+rVV10 puts Cu's and Ag's filled d levels too high, so such a compound's gap is typically 0.6 to 1.1 eV too narrow, and can close.", "With spin–orbit coupling a gap in r²SCAN+rVV10 is usually too narrow, so it needn't be nearer the real one than the gap without."], "caution": "Some of these results are doubtful; see the notes after them.", "structure": {"cell": {"a": 8.19, "b": 8.091, "c": 11.603}, "sites": [["Ag", "2a", 0, 0.0925, 0], ["Ag", "2a", 0, 0.2219, 0.4176], ["Ag", "4b", 0.1805, 0.6509, 0.1275], ["Ag", "4b", 0.1878, 0.0189, 0.2126], ["Ag", "4b", 0.2118, 0.6033, 0.8014], ["Si", "2a", 0, 0.7467, 0.4736], ["Te", "2a", 0, -0.0031, 0.5978], ["Te", "2a", 0, 0.308, 0.1865], ["Te", "2a", 0, 0.4904, 0.5931], ["Te", "2a", 0, 0.7663, 0.9461], ["Te", "4b", 0.2447, 0.2508, 0.8559]], "relaxed_in": "r²SCAN+rVV10", "before_relaxation": {"source": "a calculated one from the Alexandria database", "space_group": "Pmn2_1", "cell": {"a": 8.317, "b": 8.237, "c": 11.808}, "sites": [["Ag", "2a", 0, 0.0977, 0], ["Ag", "2a", 0, 0.246, 0.4375], ["Ag", "4b", 0.1825, 0.6341, 0.1329], ["Ag", "4b", 0.1908, 0.0065, 0.2076], ["Ag", "4b", 0.2108, 0.6018, 0.8143], ["Si", "2a", 0, 0.753, 0.4764], ["Te", "2a", 0, 0.0015, 0.5991], ["Te", "2a", 0, 0.2934, 0.203], ["Te", "2a", 0, 0.5068, 0.6045], ["Te", "2a", 0, 0.7651, 0.9597], ["Te", "4b", 0.2458, 0.2509, 0.8596]]}}, "values": {"formation_energy_eV_per_atom": -0.086, "energy_above_hull_meV_per_atom": 0, "cohesive_energy_eV_per_atom": 3.1, "band_gap_eV": 0.79, "gap_is_direct": true, "least_direct_gap_eV": 0.79, "density_g_per_cm3": 7.16, "volume_Å3_per_atom": 25.63, "magnetic_order": "none", "formation_energy_with_spin_orbit_eV_per_atom": -0.077, "band_gap_with_spin_orbit_eV": 0.66, "least_direct_gap_with_spin_orbit_eV": 0.66, "dimensions_of_bonding": 3, "is_polar": true, "nearest_neighbours_Å": {"Si–Te": 2.49, "Ag–Te": 2.71}, "neighbours": {"Ag1": "4 Te (1 at 2.71, 1 at 2.78 and 2 at 2.91 Å) and 2 Ag at 2.97 Å [AgTe₄, with angles of 87, 100, 107 and 142°]", "Ag2": "3 Te (2 at 2.77 and 1 at 2.98 Å) and 4 Ag (2 at 3.06 and 2 at 3.27 Å)", "Ag3": "4 Te at 2.74 to 3.22 Å and 3 Ag (1 at 2.96, 1 at 3.01 and 1 at 3.14 Å) [AgTe₄, with angles of 93 to 138°]", "Ag4": "3 Te (1 at 2.80, 1 at 2.82 and 1 at 2.89 Å) and 5 Ag at 2.97 to 3.33 Å", "Ag5": "4 Te at 2.75 to 3.11 Å and 4 Ag at 3.01 to 3.47 Å", "Si": "4 Te (2 at 2.49 and 2 at 2.50 Å) [SiTe₄ tetrahedron]", "Te1": "1 Si at 2.49 Å and 3 Ag (1 at 2.77 and 2 at 2.89 Å)", "Te2": "8 Ag (6 at 2.77 to 2.82 and 2 at 3.22 Å)", "Te3": "1 Si at 2.49 Å and 5 Ag (2 at 2.88, 1 at 2.98 and 2 at 3.11 Å)", "Te4": "5 Ag (1 at 2.71, 2 at 2.74 and 2 at 2.75 Å)", "Te5": "1 Si at 2.50 Å and 4 Ag at 2.80 to 2.93 Å"}, "shortest_distances_of_other_pairs_Å": {"Ag–Si": 3.9}, "lowest_mixture_of_other_formulas": [{"formula": "Ag2Te", "space_group": "P2_1/c", "share_of_atoms": 0.8, "formation_energy_eV_per_atom": -0.081, "structure_is_from": "the Materials Project"}, {"formula": "SiTe2", "space_group": "P2_1/c", "share_of_atoms": 0.2, "formation_energy_eV_per_atom": -0.082, "structure_is_by_analogy": true}], "energy_above_that_mixture_meV_per_atom": -4}, "measured": ["Measured on Ag8SiTe6 (F-43m): density 7.23 g/cm³ (298 K, directly measured density).", "Measured on Ag8SiTe6 (F-43m): density 7.21 g/cm³ (theoretical density from X-ray cell).", "Measured on Ag8SiTe6 (γ, cubic, F-43m): density 7.21 g/cm³ (298 K, calculated from lattice parameter, X-ray).", "Measured on Ag8SiTe6 (F-43m): formation enthalpy -229.4 kJ/mol (table lists minus the enthalpy)."], "notes_on_the_results": {"notes": ["Through its 3 to 4 Te, each Ag shares a face with 0 to 1 Ag, an edge with 0 to 1 Ag, and corners with 12 to 17 Ag (Ag–Te–Ag 64 to 172°) and 2 Si. Through its 4 Te, Si shares corners with 16 Ag.", "Learned potentials relaxed some other structures of this formula and put them higher, and DFT didn't calculate them, so one may still be lower.", "No moments survive from a start with parallel spins.", "The band gap is direct, at Γ.", "Its band edges weren't searched for again with spin–orbit coupling, so its gap with that may be too wide."], "on_the_method": {"known_error": "On compounds with a large volume per atom in our tests, it missed measured formation enthalpies by 0.06 eV per atom and volumes by 1.7% on average. Its competing phases and elements may have used any of our builds. Put on one zero, their energies agreed within 0.13 meV per atom in nine of ten, but about one magnetic run in fifty ended in another state."}}, "run_times": {"relaxation_and_ground_state": ["The learned potential PET-MAD, first guess at the structure, which DFT may not use (30 atoms): 12 s on 4 vCPUs (Intel Xeon).", "r²SCAN+rVV10 single point, 4 runs (30 atoms): from 24 s (3×3×3 k-mesh) to 82 s (18 k-points, spin-polarised) on 16 vCPUs (Intel Xeon), summing to 3.4 min.", "r²SCAN+rVV10 relaxation (30 atoms, 24 k-points, 7 steps): 76 s on 16 vCPUs (Intel Xeon).", "r²SCAN+rVV10 single point with band energies, 3 runs (30 atoms, 36 k-points): from 17 s (bands at 7 k-points) to 87 s (bands at 66 k-points) on 16 vCPUs, summing to 2.0 min.", "r²SCAN+rVV10+SOC single point with band energies (30 atoms, 3×3×3 k-mesh, bands at 13 k-points): 2.9 min on 16 vCPUs (Intel Xeon).", "Together these used 2.6 vCPU-hours."]}}